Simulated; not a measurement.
{"formula": "ZnInGaO4", "space_group": "R3m", "property": "point defect", "of": {"defect": "P on Zn's site"}, "method": {"name": "HSE06 supercell at one k-point, with the atoms relaxed from where r²SCAN left them after a search in PBEsol, and corrected for its size, with r²SCAN's changes of energy in a larger supercell of 175 atoms", "program": "VASP 6.6.1, with our DFT code for the band gap and the permittivities, and pydefect 0.10.1 for the correction", "known_error": "This sort of defect wasn't checked systematically, but donors' levels deeper than 0.1 eV were 0.3 eV from measured ones on average, and anion vacancies' 0.5 eV; those tests had no larger supercell and no relaxation in the hybrid. This method failed a later check on impurities of many sorts, though it would have passed without the cases in Ge. It missed 11 of 52 measured levels, and we allowed at most a fifth. With each missed one put at a band edge, it was off by 17% of the gap on average, and a guess of mid-gap by 24%. That leaves out 54 more, which it hadn't settled or hadn't been run for. Of the 33 in hosts other than Ge it missed 2, and was off by 9%, against that guess's 24%."}, "notes": ["Charges from +3 to +1 were calculated, in a supercell of 63 atoms whose images lie 9.9 Å apart. There, at one mean-value k-point, away from Γ, VASP relaxed 13 defect structures with PBEsol, and then, with r²SCAN, the best at each charge that the defect held. A relaxation stops, often at its first step in the second functional, once it is predicted to gain under 4 meV more in the first or 8 meV in the second, and that gain is counted. One that runs out of steps may have up to 50 meV left. The size correction (after Kumagai and Oba) uses a static permittivity of 9.4 to 13.0 by axis.", "Only the nearest neighbours are listed, so longer bonds may be left out.", "The remaining notes are on the crystal's structure and ground state.", "The gap of an oxide of Zn, Cd, In or tetravalent Sn in r²SCAN is often half the real one."], "caution": "Some of these results are doubtful; see the notes after them.", "values": {"host_band_gap_eV": 3.03, "stable_charges": null, "transition_levels": [{"charges": "+3/+2", "above_valence_band_eV": null, "below_conduction_band_eV": null}, {"charges": "+2/+1", "above_valence_band_eV": null, "below_conduction_band_eV": null}, {"charges": "+1/0", "above_valence_band_eV": null, "below_conduction_band_eV": null}]}, "structure": {"cell": {"a": 3.311, "c": 25.764}, "sites": [["Zn", "3a", 0, 0, 0], ["In", "3a", 0, 0, 0.2157], ["Ga", "3a", 0, 0, 0.4316], ["O", "3a", 0, 0, 0.0977], ["O", "3a", 0, 0, 0.3553], ["O", "3a", 0, 0, 0.5074], ["O", "3a", 0, 0, 0.9235]], "relaxed_in": "r²SCAN", "starting_structure": "a calculated one from the Materials Project"}, "ground_state": {"method": "r²SCAN", "program": "our DFT code", "energy_above_hull_meV_per_atom": 22, "magnetic_order": "none"}, "notes_on_the_results": {"notes": ["VASP then relaxed the perfect cell and four of the defect's structures in HSE06, on the same lattice. The perfect cell's atoms moved by up to 0.02 Å, which gained 0.02 eV, and the defect's structures were given the same moves beforehand. The valence-band top is the perfect cell's highest level, moved by r²SCAN's step from its k-point to the true top. The gap of 3.03 eV is HSE06's by our DFT code on r²SCAN's structure, plus the 0.02 eV by which relaxing widened it at the cell's k-point.", "With r²SCAN, VASP also relaxed the states that are stable or nearly so in a larger supercell, of 175 atoms whose images lie 12.8 Å apart, and corrected them likewise. That changed their energies by −0.23 eV at +3. HSE06 wasn't run in that cell, and its energies at those charges are given the same changes.", "As the Fermi level rises through the gap, the defect's charge seems to go from +3 to +2, then +1, then 0. (+3/+2) isn't settled: at a charge of +2, no state was found that holds its electron, but with a calculated band mass of 0.23 free-electron masses that would be bound too tightly for a hydrogen-like model. (+2/+1) isn't settled: at a charge of +2, no state was found that holds its electron, but with a calculated band mass of 0.23 free-electron masses that would be bound too tightly for a hydrogen-like model. (+1/0) isn't settled: at a charge of +1, a further electron may well be held like the one before it, but this method can't show by how much. It isn't known whether the defect can turn negative.", "Counting from the valence-band top, the study from r²SCAN's energies, in HSE06's gap of 3.01 eV on r²SCAN's structure, has (+3/+2) not settled; (+2/+1) not settled; (+1/0) not settled. Not all of that study's levels are settled.", "At a charge of +3, it has 4 O at 1.55 to 1.58 Å, where Zn had 4 O at 1.99 Å.", "The defect's own relaxation in HSE06 gained 0.03 eV at +3, 0.04 eV at +2 and 0.03 eV at +1.", "These further numbers aren't settled. Another state at a charge of +2 isn't counted, since some of the charge is in a band. If it is counted, then by HSE06's own states, at +3, +2 and +1, (+3/+2) lies 0.11 eV inside the conduction band, and (+2/+1) lies 1.96 eV inside the conduction band. The energy of so spread an electron depends on the cell. At its one k-point, the perfect crystal's lowest empty level lies 0.98 eV above the conduction-band bottom, and the electron gains up to 0.18 eV by exchange with itself.", "HSE06 often makes so wide a gap too narrow, by a few tenths of an eV or, in the widest, by over 2 eV, so levels may lie further from one edge or both than is given, and one just inside the true gap may be missed.", "This defect has settled charges or levels only in r²SCAN, so no other functional confirms them.", "Across a series of dopants on Zn's site in this crystal, r²SCAN, HSE06 and DD-RSH-CAM mostly agree on the trend of the levels that all three give as values. Among 15 dopants, 74 pairs of those levels have the same charges and lie at least 5% of the gap apart in some functional, and all three put 62 of these pairs in the same order. That leaves out any level that one of them doesn't settle, on which they may agree less. On whether a dopant can turn positive, negative, both or neither anywhere in the gap, they agree for 13 of the 15 whose stable charges all three give."]}, "run_times": {"this_property": ["Our DFT code, r²SCAN single point (7 atoms, 121 k-points): 4 s on 4 vCPUs (AMD EPYC).", "Our DFT code, HSE06 single point with band energies (7 atoms, 121 k-points, bands at 3 k-points): 31 s on 16 vCPUs (AMD EPYC).", "Our DFT code, r²SCAN single point with band energies (7 atoms, 432 k-points, bands at 4 k-points): 5 s on 4 vCPUs (AMD EPYC).", "Our DFT code, r²SCAN DFPT Γ-point phonons, permittivity and Born charges with their ground state (7 atoms, 256 k-points, further k-points of its own for the field's response): 15 s on 16 vCPUs (AMD EPYC).", "pydefect, finite-size charge corrections, 21 runs: 2 to 4 s each on 4 vCPUs (AMD EPYC), summing to 63 s.", "Its runs, timed or not, include those on the perfect crystal, and the semilocal search for the defect's structures."]}}